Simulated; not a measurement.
{"formula": "AgGa3As2Se2", "space_group": "P-4m2", "property": "band gap under pressure", "method": {"name": "r²SCAN, from cells of slightly less and more volume with the shape and atoms relaxed, at 0 K", "program": "dft", "known_error": "In our tests of r²SCAN on nine mostly stiff crystals without moments, the gap's dE/d ln V was on average 1.0 eV from the measured one and its dE/dP 7 meV per GPa, though a soft crystal's error per GPa can be many times that."}, "notes": ["The remaining notes are on the crystal's structure and ground state.", "r²SCAN puts Cu's and Ag's filled d levels too high, so such a compound's gap is typically 0.6 to 1.1 eV too narrow, and can close."], "values": {"gap_slope_with_pressure_meV_per_GPa": 68.0, "gap_slope_with_log_volume_eV": -4.35, "least_direct_gap_slope_with_log_volume_eV": -4.35, "hydrostatic_bulk_modulus_GPa": 64.0}, "structure": {"cell": {"a": 3.992, "c": 11.979}, "sites": [["Ag", "1a", 0, 0, 0], ["Ga", "1d", 0, 0, 0.5], ["Ga", "2f", 0.5, 0.5, 0.2637], ["As", "2g", 0, 0.5, 0.3815], ["Se", "2g", 0, 0.5, 0.855]], "relaxed_in": "r²SCAN", "starting_structure": "a calculated one, made by putting other elements into a structure from the Materials Project or the Crystallography Open Database and relaxing it with the learned potential PET-OMat"}, "ground_state": {"method": "r²SCAN", "program": "dft", "energy_above_hull_meV_per_atom": 16, "band_gap_eV": 0.45, "magnetic_order": "none"}, "notes_on_the_results": {"notes": ["With 2% less and more volume (steps of 0.02 in ln V), and the shape and atoms relaxed, the pressure changes by +1.34 and −1.22 GPa, which is a bulk modulus of 64.0 GPa. Each 1% of volume changes a by 0.35% and c by 0.31%.", "The r²SCAN gap changes by +87 meV when squeezed and by −86 meV when stretched, so dE/d ln V is −4.35 eV and dE/dP is 68.0 meV per GPa.", "The gap stays direct, so the least direct gap has nearly the same slope."]}, "run_times": {"this_property": ["r²SCAN relaxation in a fixed cell, 5 runs (8 atoms, 196 k-points): from 20 s (1 step) to 54 s (3 steps) on 4 vCPUs (AMD EPYC), summing to 3.2 min.", "r²SCAN single point with band energies, 3 runs (8 atoms, 128 k-points, bands at 30 k-points): 13 to 14 s each on 4 vCPUs (AMD EPYC), summing to 41 s.", "Together these used 15 vCPU-minutes."]}}